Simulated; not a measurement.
{"material": "amorphous Ge₃₄As₂₉Se₃₇", "nominal_atomic_percent": {"As": 29.0, "Ge": 34.0, "Se": 37.0}, "how_its_cells_were_made": "A learned potential (a NEP) cooled 6 melts of about 100 atoms (starting temperature 1200 K) at 0.7 K/ps, under 0.3 GPa, and another, PET-MAD, annealed them. VASP, in r²SCAN+rVV10 without spin, then relaxed each glass's atoms and volume at 0 K. The melts were cooled under a load, which was chosen to bring six trial glasses near their measured densities. So fast a quench leaves more disorder than a real glass has, and the composition may really crystallise or unmix.", "cell": "Number 4 of 6. One cell's values scatter about the glass's.", "atoms_in_the_cell": {"As": 30, "Ge": 35, "Se": 38}, "structure": {"method": "A learned potential's quench, last relaxed in r²SCAN+rVV10 by our DFT code.", "cubic_cell_side_angstrom": 14.029, "positions_angstrom": {"As": [[6.87, 9.94, 6.27], [3.62, 11.06, 0.54], [13.13, 11.22, 4.88], [7.71, 13.54, 5.91], [5.43, 8.6, 1.78], [12.86, 12.55, 2.76], [9.58, 4.57, 5.13], [6.5, 4.68, 12.58], [9.77, 9.1, 11.13], [1.74, 12.59, 0.64], [8.77, 7.47, 0.58], [6.62, 12.07, 13.62], [8.42, 5.11, 11.09], [8.47, 6.56, 4.13], [10.7, 7.81, 9.28], [7.25, 11.53, 4.4], [8.2, 2.16, 13.82], [8.6, 3.57, 1.76], [8.99, 12.36, 12.93], [7.49, 9.43, 10.2], [10.0, 8.22, 5.23], [10.99, 4.15, 1.61], [3.7, 12.2, 10.71], [3.17, 0.19, 13.45], [7.71, 11.82, 9.68], [9.58, 6.95, 12.33], [11.95, 7.37, 3.95], [5.28, 6.18, 1.96], [11.81, 3.83, 13.31], [12.96, 9.48, 3.07]], "Ge": [[1.2, 0.83, 9.27], [12.69, 9.97, 12.01], [9.95, 2.36, 8.57], [13.03, 2.44, 6.51], [13.19, 12.04, 0.14], [1.46, 9.29, 3.5], [2.88, 3.54, 7.28], [4.25, 1.95, 11.22], [2.21, 13.07, 3.1], [3.74, 5.92, 0.0], [4.41, 1.59, 4.14], [9.54, 10.52, 4.29], [13.77, 12.58, 10.54], [5.96, 11.52, 7.96], [10.12, 5.99, 7.15], [12.96, 8.51, 9.93], [6.65, 6.67, 5.79], [10.85, 6.64, 1.77], [13.28, 4.5, 4.99], [11.98, 6.16, 12.59], [10.53, 11.78, 2.41], [6.27, 9.38, 13.33], [3.01, 8.96, 1.59], [6.09, 12.73, 11.28], [9.7, 0.27, 0.25], [7.64, 3.29, 5.85], [3.12, 5.44, 10.47], [5.47, 0.29, 0.66], [2.67, 2.26, 0.66], [9.7, 3.23, 12.18], [8.89, 9.12, 8.01], [7.35, 5.49, 0.72], [12.42, 1.04, 2.77], [1.1, 7.2, 6.95], [1.75, 1.73, 4.04]], "Se": [[0.58, 2.99, 8.49], [1.9, 7.3, 4.69], [2.43, 4.08, 13.11], [4.35, 3.06, 2.16], [12.11, 0.51, 0.13], [0.63, 9.11, 8.24], [4.69, 13.42, 2.92], [5.14, 6.65, 12.12], [10.23, 1.39, 10.73], [1.94, 7.39, 0.18], [0.19, 0.74, 11.4], [12.62, 7.46, 0.43], [7.76, 6.75, 7.92], [4.76, 3.87, 9.69], [5.59, 4.53, 5.55], [0.06, 0.6, 5.36], [13.63, 6.37, 10.92], [0.55, 2.37, 1.95], [3.05, 6.03, 7.87], [7.63, 2.41, 8.07], [1.7, 4.03, 5.0], [11.57, 11.91, 10.9], [7.32, 1.39, 4.39], [2.47, 11.1, 4.63], [3.98, 9.99, 12.41], [10.89, 4.46, 8.91], [3.55, 0.48, 9.25], [10.15, 10.76, 0.27], [0.96, 10.89, 11.6], [13.25, 5.83, 7.08], [9.27, 13.8, 2.52], [5.5, 13.57, 6.85], [10.98, 11.46, 5.96], [0.29, 12.93, 8.25], [6.55, 1.01, 11.04], [5.05, 8.46, 5.6], [3.93, 10.71, 8.85], [11.15, 1.01, 7.06]]}}, "density": {"method": "The volume that VASP's r²SCAN+rVV10 gave after the learned potential's quench.", "known_error": "It was about 4% under the measured density in 32 chalcogenide glasses and films.", "g_per_cm3": 4.69}, "thermal_conductivity": {"method": "Calculated by the harmonic theory of Allen and Feldman, in r²SCAN+rVV10 without spin, by our plane-wave PAW DFT code. That relaxed the cell's atoms again at its volume, to 0.003 eV/Å, and found its force constants by perturbation theory, at 300 eV and Γ. They were interpolated to 4×4×4 wavevectors, with the long-ranged forces of the Born charges. A mode's diffusivity sums its couplings to the others by the heat flux, and we gave that sum's delta function a Gaussian's standard deviation of 0.43 meV, which is four spacings of the lower half of the modes. The modes have Bose–Einstein statistics, and the structure is frozen at every temperature. Anharmonicity, the long free paths of sound waves, any electrons' heat and a film's interfaces are left out.", "known_error": "It usually reads low, and it failed its check on changes. For about 35 chalcogenide glasses and films at room temperature, it gave a median of about 0.75 of the measured value, and 0.6 to 1.15 for eight in ten. Most bulk selenides read about 0.7, as did Ge₂Sb₂Te₅, the best-measured film, while one laboratory's films and two Te-rich glasses mostly read high. It followed the changes among bulk Ge–Ga–Se glasses, but among like tellurides it did worse than assuming none. Other temperatures are unchecked, and many such glasses soften or crystallise below 600 K.", "at_300_k_w_per_m_k": 0.19, "along_x_y_and_z_at_300_k_w_per_m_k": [0.177, 0.219, 0.174], "by_temperature_w_per_m_k": {"100 K": 0.169, "150 K": 0.181, "200 K": 0.186, "250 K": 0.189, "300 K": 0.19, "400 K": 0.192, "500 K": 0.192, "600 K": 0.193}}, "dielectric_response": {"method": "Perturbation theory in r²SCAN+rVV10 by our DFT code, on one shifted k-point, with the ions' part from the harmonic modes at Γ. One soft mode can dominate that part in a cell.", "known_error": "These weren't checked against measurements, and defect levels in a quenched cell's gap can inflate them. In 99 chalcogenide cells the electronic constant was a median 6% above that of a method in VASP, and the static one 9%. In this cell, the program warned that the k-points may be too few for this response.", "electronic_dielectric_constant": 11.7, "static_dielectric_constant": 22.6, "mean_born_charges_e": {"As": -0.1, "Ge": 2.07, "Se": -1.83}}, "run_times": ["r²SCAN+rVV10 relaxation, perturbation theory with a field and Allen–Feldman sums in our DFT code (103 atoms): 966 s on 16 vCPUs (AMD EPYC)."]}